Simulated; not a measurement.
{"film": "amorphous In–Ga–Mg oxide (In:Ga:Mg = 1:1:1)", "defect": "an oxygen vacancy", "method": "Plane-wave PAW DFT in our DFT code, at the one k-point (¼, ¼, ¼) and at the film's own fixed lattice. r²SCAN found the structures, with the middle of a smooth cutoff at 330 eV in the searches and then at 540 eV. HSE06, DD-PBE0 and HISS are single points at those structures, at 510 eV. DD-PBE0 has 1/ε∞ = 0.3 of exact exchange, by the film's calculated ε∞, and HISS is a double range-separated hybrid. An even number of electrons was relaxed without spin, and then tested for a lower magnetic state in r²SCAN, but in the hybrids only at saddles with a narrow gap. \"HSE06, relaxed\" is no single point, but has each structure converged again in HSE06. At each charge DFT relaxed starting structures about the site, and for a full shell that stayed there a learned potential proposed more. The lowest form at the site was taken, which needn't be the lowest in the cell. Where hops were searched, it then settled, step by step, into any lower minimum that it reaches with its electrons kept, either over less than 0.2 eV or, if that minimum is no hop away, by a way no higher than its lowest hop. Values are for the settled form unless they say otherwise. A vacancy lies at that O site of the perfect film which is left over when all O are matched to those by the least movement, so it can move while trapped electrons stay on some of the same metals. An ionised one often settles at another site, and its main level then includes that move. Annealing, which wasn't done, would let an ionised one find lower sites and the glass close up further about it, and so raise its levels. Where no other start held two electrons, some moved metals or an O by 1 to 3 Å to make room for them, and how fast such a form arises is unknown. A formation energy has the Fermi level at the conduction edge, counts O from ½O₂ and H from ½H₂ at rest, and has Kumagai and Oba's correction for a charge's images. A level (q/q′) is the Fermi level at which those charges tie. Levels are counted from the same method's conduction edge in the perfect cell, with its atoms at rest, so a negative one is in the gap and a positive one in the band. A hop moves an O or H by over 1.5 Å to another site, or changes what an H is bonded to. It keeps any trapped electrons at every minimum and saddle on its way, and in r²SCAN has a barrier back of at least 0.15 eV. Its barrier is r²SCAN's highest saddle over the start, with no zero-point energy or correction for images. Where it has several, those within 0.1 eV of that one were tested too, and some lower ones, as where its prefactor is large. Its rate adds the waiting time over any of them that lengthens the wait by a quarter or more in some method. An untested one may still be the slowest. A rate is along that one way, and counts no time in any minimum but the start. A hop's end may fall further. A single hop may be undone, so these aren't the activation energies of diffusion. Rates are from harmonic transition-state theory with quantum modes and no thermal expansion, times Skodje and Truhlar's tunnelling factor for a parabolic barrier. A prefactor is one saddle's rate divided by exp(−barrier/kT), so it includes the zero-point energy, which the barrier leaves out. Every method's rate has r²SCAN's prefactor, in which any other mode within 15 cm⁻¹ of zero counts as 15. A site that has no such form, as one that traps nothing, has no value. A hop is a site's lowest of its sort in r²SCAN, even where the defect would sooner ionise. A site has no value where none of that sort was converged, and may have none where its search suggests a lower one, so those that have one needn't be typical. Nor has it one in a method in which the hop is shallow, with a filled level at its start or a counted saddle over the conduction edge or within 0.3 eV of it. Two sites of a cell that give the same values, as where they lead to one form, count once. Each quantity is over the sites that have it in all the methods shown, and a method that lacks over a fifth of its sites isn't shown. Sites are grouped by the metals about the vacant site, the hydroxyl's O or the hydride, and for a level about the O that was taken out.", "film's_making": "The film is modelled by 6 cubic and periodic cells of 154 atoms, with no surface and no hydrogen of their own. They're fully oxidised (In at +3, Ga at +3, Mg at +2), so no cation dopes them, and they have no carriers. A learned potential cooled each from a melt, at 30 K/ps from 1,900 to 700 K, at no pressure. Its cations began mixed at random, and cells so small can't show whether they would separate. r²SCAN relaxed the cells to zero pressure, though a cube keeps a shear stress, mostly of 1 to 2 GPa, and aged them: it put a vacancy (neutral, and +2) or a proton at each O, or a hydride beside each metal atom, relaxed, undid that and relaxed again, and kept forms that were over 0.04 eV lower with no O–O or metal–metal bond. A wider search can still find lower ones. A sputtered or ALD film isn't made so, and its structure may differ.", "known_errors": {"levels": "A random sample of defects was repeated, across some tens of amorphous oxides of In or Sn with various other cations. At the same structures, 34 r²SCAN levels differed in VASP by 0.03 eV, and 70 formation energies by 0.05 (root mean squares; 2 and 4% of the gap). From each method's conduction edge, 136 levels lay on average 0.53 eV higher in r²SCAN than in the RPA with G₀W₀'s edge, and 0.38 higher in HSE06 (20 and 14% of G₀W₀'s gap). DD-PBE0's and HISS's differed from the RPA's by 2 and 4% of it (root mean squares), though their gaps are 19 and 23% wider. None of those was a one-electron level, or that of a hydroxyl's own search. The following tests are of the same methods in amorphous In–Ga–Zn oxides, and not in this film. At 34 sites r²SCAN's search was repeated with twice the effort and another seed. Of their 60 forms, 49 kept their energy within 0.05 eV. Seven came out lower, by up to 0.4 eV (about 30% of r²SCAN's gap), and four higher, by up to 0.75. Forms in five compositions were relaxed again in cells eight times as large, in r²SCAN at the lower cutoff and with no new search. Some bare vacancies then gave their electrons to the band, and fell by 0.4 to 1.5 eV (30% of r²SCAN's gap or more), so the small cell can hold forms that a film wouldn't. They were all three neutral ones whose filled level lay within 0.3 eV of the conduction edge, three of 13 from there to 0.7, and seven of nine at +1 within 0.6, but none of 13 deeper forms. With electrons kept at the defect, 39 levels moved by 0.05 eV (root mean square; 4% of that gap), and 81 formation energies by 0.06, but 20 others, in which more than five atoms move over 0.5 Å, by 0.18 (15%). Where the ionised vacancy barely stays at its site, how far it settles depends on the search. ", "hops": "A random sample of defects was repeated, across some tens of amorphous oxides of In or Sn with various other cations. At the same structures, 55 r²SCAN barriers differed in VASP by 0.04 eV (root mean square; 5% of their mean). Against the RPA at the same structures, 227 barriers differed by 14% of their mean in r²SCAN, 8% in HSE06, 7% in DD-PBE0 and 18% in HISS (root mean squares). On average r²SCAN's were 7% lower, and HISS's 7% higher. The following tests are of the same methods in amorphous In–Ga–Zn oxides, and not in this film. At 34 sites r²SCAN's search was repeated with twice the effort and another seed. Of their 50 lowest barriers, 37 stayed within 0.05 eV. The rest moved by a median of 24%, and three several-fold, mostly as the defect began in another form. At the full cutoff and with opposite finite differences, 12 hops' r²SCAN prefactors moved by 0.08 of a decade (root mean square; 20%), but the harmonic approximation itself wasn't tested. Converged again in cells eight times as large, in r²SCAN at the lower cutoff, 61 barriers moved by 0.10 eV (root mean square; 12% of their mean), and most where the defect rearranges the film widely. Nine more had saddles whose filled level lay over r²SCAN's conduction edge or within 0.3 eV of it, and at least four of those ionised. Even with their electrons kept at the defect, the nine fell by 25% on average (17% in HSE06 at those structures), and two by over 75%. "}, "lab_check": {"levels": "Nothing that this method gives for defects in this film has been checked against measurements. Against six measured amorphous oxides with Sn or Mg, HSE06's gaps were on average 31% too narrow, and HISS's and DD-PBE0's 12 and 15% off (root mean squares). What follows is of the same method in oxides of In, Ga and Zn alone. We found no measured thermodynamic level or formation energy of this defect in an amorphous film, so those and their trends with composition are unchecked. In crystalline ZnO, each method makes the vacancy deep, with no stable +1 charge, as is observed. Its filled level's depth there was 32% (1.0 eV) less than its absorption peak's energy in HSE06, which misses our bar of 0.8 eV, and 9 to 11% less in DD-PBE0 and HISS. With no bar set, 53 neutral vacancies' filled levels in amorphous InGaZnO₄ were compared with the mean optical depths of states in two sorts of transistor, which were put down to vacancies only by comparison with DFT. On average HSE06's were 17 and 31% too shallow, DD-PBE0's 36 and 13% too deep, and HISS's within 15%. HSE06's gap of amorphous InGaZnO₄ is 21% under measured ones, and DD-PBE0's and HISS's are 8 to 9% over.", "hops": "Nothing that this method gives for defects in this film has been checked against measurements. Against six measured amorphous oxides with Sn or Mg, HSE06's gaps were on average 31% too narrow, and HISS's and DD-PBE0's 12 and 15% off (root mean squares). What follows is of the same method in oxides of In, Ga and Zn alone. We found no measured barrier or rate that is known to be this defect's, so these values are unchecked. Models of films' anneals and transistors' drift that were built on like calculations have missed their tests against measurements."}, "density_g/cm³": 5.2, "sites": "24 in 6 cells, each chosen at random, apart from its cell's others", "of_which_are_in_a_lower_form_of_their_cell,_to_which_the_defect_led,_and_needn't_be_typical": 2, "mean_gap_eV": {"r²SCAN": 1.92, "HSE06": 2.94, "DD-PBE0": 4.12, "HISS": 3.87, "HSE06, relaxed": 3.01}, "sites_that_trap_no_further_electrons_in_r²SCAN,_which_alone_searched_them": 0, "other_sites_by_their_stable_charge_at_the_conduction_edge,_before_any_hop": {"r²SCAN": {"0": 15, "+2": 9}, "HSE06": {"0": 22, "+2": 2}, "DD-PBE0": {"0": 24}, "HISS": {"0": 23, "+2": 1}, "HSE06, relaxed": {"0": 22, "+2": 2}}, "sites_whose_lowest_way_out_found_in_r²SCAN_is_to_ionise,_by_charge": {"0": 22}, "the level (+2/0) from the conduction edge, in eV": {"sites": 24, "mean": {"r²SCAN": -0.13, "HSE06": -0.33, "DD-PBE0": -0.81, "HISS": -0.64, "HSE06, relaxed": -0.37}, "standard_deviation": {"r²SCAN": 0.31, "HSE06": 0.32, "DD-PBE0": 0.33, "HISS": 0.36, "HSE06, relaxed": 0.32}, "least": {"r²SCAN": -0.95, "HSE06": -1.11, "DD-PBE0": -1.61, "HISS": -1.53, "HSE06, relaxed": -1.14}, "most": {"r²SCAN": 0.55, "HSE06": 0.37, "DD-PBE0": -0.09, "HISS": 0.13, "HSE06, relaxed": 0.32}, "HSE06's_mean_by_the_metals": {"In3Mg": "-0.34 at 4 sites", "InGa2Mg": "-0.25 at 4 sites", "InGaMg": "-0.51 at 4 sites"}, "note": "At 2 of the film's sites the form at charge 0 lies over 1 eV above another trap that its search found, and such sites raise the mean."}, "the level (+2/0) from the conduction edge once each charge has made the most downhill of its lowest few hops, if any, in eV": {"sites": 24, "mean": {"r²SCAN": -0.02, "HSE06": -0.21, "DD-PBE0": -0.69, "HISS": -0.51, "HSE06, relaxed": -0.25}, "standard_deviation": {"r²SCAN": 0.26, "HSE06": 0.26, "DD-PBE0": 0.26, "HISS": 0.27, "HSE06, relaxed": 0.26}, "least": {"r²SCAN": -0.5, "HSE06": -0.69, "DD-PBE0": -1.19, "HISS": -1.06, "HSE06, relaxed": -0.73}, "most": {"r²SCAN": 0.59, "HSE06": 0.42, "DD-PBE0": -0.06, "HISS": 0.15, "HSE06, relaxed": 0.39}, "HSE06's_mean_by_the_metals": {"In3Mg": "-0.36 at 4 sites", "InGa2Mg": "-0.04 at 4 sites", "InGaMg": "-0.34 at 4 sites"}, "note": "At 2 of the film's sites the form at charge 0 lies over 1 eV above another trap that its search found, and such sites raise the mean."}, "the level (+2/0) from the conduction edge with both charges at the chosen site, before any settling elsewhere, in eV": {"sites": 24, "mean": {"r²SCAN": -0.27, "HSE06": -0.46, "DD-PBE0": -0.94, "HISS": -0.77, "HSE06, relaxed": -0.5}, "standard_deviation": {"r²SCAN": 0.38, "HSE06": 0.38, "DD-PBE0": 0.38, "HISS": 0.41, "HSE06, relaxed": 0.38}, "least": {"r²SCAN": -0.95, "HSE06": -1.11, "DD-PBE0": -1.61, "HISS": -1.53, "HSE06, relaxed": -1.14}, "most": {"r²SCAN": 0.55, "HSE06": 0.37, "DD-PBE0": -0.09, "HISS": 0.13, "HSE06, relaxed": 0.32}, "HSE06's_mean_by_the_metals": {"In3Mg": "-0.42 at 4 sites", "InGa2Mg": "-0.25 at 4 sites", "InGaMg": "-0.51 at 4 sites"}, "note": "At 2 of the film's sites the form at charge 0 lies over 1 eV above another trap that its search found, and such sites raise the mean."}, "the formation energy at charge +2, in eV": {"sites": 24, "mean": {"r²SCAN": 4.14, "HSE06": 4.33, "DD-PBE0": 5.38, "HISS": 5.37, "HSE06, relaxed": 4.41}, "standard_deviation": {"r²SCAN": 0.57, "HSE06": 0.6, "DD-PBE0": 0.62, "HISS": 0.67, "HSE06, relaxed": 0.59}, "least": {"r²SCAN": 3.46, "HSE06": 3.62, "DD-PBE0": 4.63, "HISS": 4.54, "HSE06, relaxed": 3.68}, "most": {"r²SCAN": 5.39, "HSE06": 5.61, "DD-PBE0": 6.73, "HISS": 6.85, "HSE06, relaxed": 5.68}, "HSE06's_mean_by_the_metals": {"InGa2Mg": "4.42 at 4 sites", "InGaMg": "4.50 at 6 sites"}}, "the formation energy at charge 0, in eV": {"sites": 24, "mean": {"r²SCAN": 3.89, "HSE06": 3.67, "DD-PBE0": 3.77, "HISS": 4.09, "HSE06, relaxed": 3.67}, "standard_deviation": {"r²SCAN": 0.46, "HSE06": 0.46, "DD-PBE0": 0.47, "HISS": 0.48, "HSE06, relaxed": 0.46}, "least": {"r²SCAN": 3.24, "HSE06": 2.99, "DD-PBE0": 3.07, "HISS": 3.37, "HSE06, relaxed": 2.99}, "most": {"r²SCAN": 4.95, "HSE06": 4.8, "DD-PBE0": 4.89, "HISS": 5.24, "HSE06, relaxed": 4.79}, "HSE06's_mean_by_the_metals": {"In3Mg": "3.62 at 4 sites", "InGa2Mg": "3.92 at 4 sites", "InGaMg": "3.84 at 4 sites"}, "note": "At 2 of the film's sites the form at charge 0 lies over 1 eV above another trap that its search found, and such sites raise the mean."}, "the trapped electrons' Kohn–Sham level, where it's the highest filled one, at charge 0, from the conduction edge, in eV": {"sites": 24, "mean": {"r²SCAN": -1.09, "HSE06": -1.67, "DD-PBE0": -2.7, "HISS": -2.19, "HSE06, relaxed": -1.74}, "standard_deviation": {"r²SCAN": 0.37, "HSE06": 0.43, "DD-PBE0": 0.46, "HISS": 0.51, "HSE06, relaxed": 0.4}, "least": {"r²SCAN": -1.86, "HSE06": -2.58, "DD-PBE0": -3.67, "HISS": -3.29, "HSE06, relaxed": -2.61}, "most": {"r²SCAN": -0.4, "HSE06": -0.84, "DD-PBE0": -1.79, "HISS": -1.19, "HSE06, relaxed": -0.95}, "HSE06's_mean_by_the_metals": {"In3Mg": "-1.38 at 4 sites", "InGa2Mg": "-1.90 at 4 sites", "InGaMg": "-1.63 at 4 sites"}, "note": "It leaves out any site whose level is buried in the valence band in one of these methods, and so may be too shallow."}, "the barrier of the lowest hop found at charge +2 (the vacancy moves), in eV": {"sites": 21, "mean": {"r²SCAN": 0.6, "HSE06": 0.62, "DD-PBE0": 0.63, "HISS": 0.66, "HSE06, relaxed": 0.61}, "standard_deviation": {"r²SCAN": 0.32, "HSE06": 0.31, "DD-PBE0": 0.32, "HISS": 0.36, "HSE06, relaxed": 0.31}, "least": {"r²SCAN": 0.25, "HSE06": 0.25, "DD-PBE0": 0.25, "HISS": 0.24, "HSE06, relaxed": 0.24}, "most": {"r²SCAN": 1.61, "HSE06": 1.62, "DD-PBE0": 1.65, "HISS": 1.73, "HSE06, relaxed": 1.61}, "HSE06's_mean_by_the_metals": {"InGa2Mg": "0.74 at 3 sites", "InGaMg": "0.56 at 5 sites"}}, "log10 of the rate per second of the lowest hop found at charge +2 (the vacancy moves), at 100 °C": {"sites": 21, "mean": {"r²SCAN": 4.8, "HSE06": 4.7, "DD-PBE0": 4.5, "HISS": 4.0, "HSE06, relaxed": 4.7}, "standard_deviation": {"r²SCAN": 4.4, "HSE06": 4.3, "DD-PBE0": 4.3, "HISS": 4.7, "HSE06, relaxed": 4.2}}, "log10 of the rate per second of the lowest hop found at charge +2 (the vacancy moves), at 250 °C": {"sites": 21, "mean": {"r²SCAN": 7.1, "HSE06": 7.0, "DD-PBE0": 6.9, "HISS": 6.6, "HSE06, relaxed": 7.1}, "standard_deviation": {"r²SCAN": 3.2, "HSE06": 3.1, "DD-PBE0": 3.1, "HISS": 3.4, "HSE06, relaxed": 3.1}}, "log10 of the rate per second of the lowest hop found at charge +2 (the vacancy moves), at 400 °C": {"sites": 21, "mean": {"r²SCAN": 8.4, "HSE06": 8.3, "DD-PBE0": 8.2, "HISS": 8.0, "HSE06, relaxed": 8.4}, "standard_deviation": {"r²SCAN": 2.5, "HSE06": 2.4, "DD-PBE0": 2.4, "HISS": 2.6, "HSE06, relaxed": 2.4}}, "the barrier of the lowest hop found at charge 0 (the vacancy moves), in eV": {"sites": 16, "mean": {"DD-PBE0": 1.89, "HISS": 2.1}, "standard_deviation": {"DD-PBE0": 0.4, "HISS": 0.45}, "least": {"DD-PBE0": 1.22, "HISS": 1.34}, "most": {"DD-PBE0": 2.57, "HISS": 2.87}, "note": "In r²SCAN the defect would probably ionise first at 14 of them, and the hop is shallow at 10 of them, where a larger cell would probably lower its barrier."}, "log10 of the rate per second of the lowest hop found at charge 0 (the vacancy moves), at 100 °C": {"sites": 15, "mean": {"DD-PBE0": -11.5, "HISS": -14.3}, "standard_deviation": {"DD-PBE0": 5.3, "HISS": 5.9}}, "log10 of the rate per second of the lowest hop found at charge 0 (the vacancy moves), at 250 °C": {"sites": 15, "mean": {"DD-PBE0": -4.3, "HISS": -6.3}, "standard_deviation": {"DD-PBE0": 3.8, "HISS": 4.1}}, "log10 of the rate per second of the lowest hop found at charge 0 (the vacancy moves), at 400 °C": {"sites": 15, "mean": {"DD-PBE0": -0.3, "HISS": -1.8}, "standard_deviation": {"DD-PBE0": 2.9, "HISS": 3.2}}}